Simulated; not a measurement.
{"formula": "K2PuW3O12", "space_group": "R-3m", "property": "magnetic ground state among collinear orders", "method": {"name": "r²SCAN", "program": "dft", "known_error": "On compounds of Ce, Yb and the actinides in our tests, it told rightly whether a magnet has a net moment or is an antiferromagnet in 29 of 41, and gave moments to 30 of 43 that have no magnetic order."}, "notes": ["The moments are spins alone, and a site's is that within a sphere whose radius is about 0.4 of its atom's shortest bond.", "The values with spin–orbit coupling rest on a further run, with no atom moved and the spins started along c. All the others leave it out. A small change in an actinide's spin doesn't show that the coupling matters little.", "A partly filled 5f shell has several states in r²SCAN, and a calculation can end in one that is up to 0.1 eV per atom above the lowest, with another gap and another ranking of the magnetic orders.", "The moments on plutonium are the spins alone, without the orbital moment, which opposes the spin and is usually as large or larger. The real moments on plutonium, and their order, may be quite different, or they may vanish.", "r²SCAN puts the filled 5f levels of plutonium too high and the empty ones too low, so the real gap may be much wider than r²SCAN's, as it was by 1.5 to 2 eV in our tests of three dioxides.", "With spin–orbit coupling a gap in r²SCAN is usually too narrow, so it needn't be nearer the real one than the gap without."], "caution": "Some of these results are doubtful; see the notes after them.", "structure": {"cell": {"a": 7.376, "c": 18.588}, "sites": [["K", "6c", 0, 0, 0.3431], ["Pu", "3a", 0, 0, 0], ["W", "9d", 0.5, 0, 0.5], ["O", "18h", 0.1205, 0.8795, 0.1787], ["O", "18h", 0.1437, 0.8563, 0.9337]], "relaxed_in": "r²SCAN", "starting_structure": "a calculated one from the Alexandria database"}, "values": {"magnetic_order": "antiferromagnetic", "kind_of_order_is_decided_in_this_method": true, "net_moment_μB_per_formula_unit": 0.0, "site_moments_μB": {"Pu": [3.48, -3.48]}, "with_spin_orbit": {"sizes_of_spin_moments_μB": {"Pu": 3.31}}, "without_it_on_the_same_k_points": {"sizes_of_spin_moments_μB": {"Pu": 3.48}}, "list_of_orders_from_another_structure_or_filling": [{"order": "the ground state's order (spins opposed in 2/3 of the Pu–Pu pairs at 7.38 Å and 1/3 at 7.51 Å)", "energy_meV_per_magnetic_atom": -133}, {"order": "spins opposed in 2/3 of the Pu–Pu pairs at 7.38 Å and 2/3 at 7.51 Å", "energy_meV_per_magnetic_atom": -130}, {"order": "spins opposed in none of the Pu–Pu pairs at 7.38 Å and all at 7.51 Å", "energy_meV_per_magnetic_atom": -3.3}, {"order": "parallel spins", "energy_meV_per_magnetic_atom": 0}]}, "ground_state": {"method": "r²SCAN", "program": "dft", "energy_above_hull_meV_per_atom": 83}, "notes_on_the_results": {"notes": ["By their coarse meshes of k-points, the list's energies can be several meV off.", "Spins are opposed in 2/3 of the Pu–Pu pairs at 7.38 Å and in 1/3 at 7.52 Å. The spins form alternating (101) layers, 6.0 Å apart. With its spins parallel, the net moment is 4.00 μB per formula unit, which counts the spin outside the spheres too.", "This is the lowest state found from four collinear starts. The list's distances and energies, per Pu, are from rougher runs with fewer k-points, on the structure to which parallel spins first relaxed. With the two compared states relaxed and with the full k-points, this state lies 3.0 meV per Pu below parallel spins.", "Parallel spins gain 158 meV per Pu by a distortion that changes the crystal's symmetry, to which an opposed order led, and the comparison allows for that. Much of that gain may come from another filling of the f orbitals, and not from the atoms' moves.", "In its magnetic order, a distortion strains the crystal by up to 1.0% and shifts atoms by up to 0.09 Å, which is averaged out in the structure that is given.", "The list is from before parallel spins gained 158 meV per Pu, so its differences hold much of that gain, and aren't couplings of the spins.", "The ground state's band edges weren't searched for again with spin–orbit coupling, so its gap with that may be too wide."]}}